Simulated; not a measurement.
{"formula": "SmBi", "space_group": "Fm-3m", "property": "plasma frequency and Fermi velocity", "method": {"name": "r²SCAN+rVV10", "program": "Our DFT code and BoltzTraP2 26.3.1", "known_error": "In our tests on 28 metals, its plasma frequencies missed the measured ones by 13% in the median and were mostly too high, most of all in the magnets Fe and FeSn, at 1.7 and 2.6 times the measured."}, "notes": ["BoltzTraP2 interpolated the bands from 256 irreducible k-points. The sums over the Fermi surface are at 300 K, without spin–orbit coupling. The plasma frequency is Drude's, unscreened. All electrons are taken to have one mean free path λ, which isn't calculated. Correlations that make electrons heavier are left out.", "The remaining notes are on the crystal's structure and ground state.", "Sm is calculated as trivalent, with its 4f electrons held in the core, so their moment and levels are left out. Its PAW file is pslibrary's, regenerated with an added f projector that was set by agreement with VASP.", "The ground state's values with spin–orbit coupling are our DFT code's without it, plus the changes that VASP finds in r²SCAN, since our DFT code can't add it with our PAW files that hold 4f electrons in the core."], "structure": {"cell": {"a": 6.387}, "sites": [["Sm", "4a", 0, 0, 0], ["Bi", "4b", 0.5, 0.5, 0.5]], "relaxed_in": "r²SCAN+rVV10", "starting_structure": "a measured one from the Crystallography Open Database"}, "values": {"plasma_frequency_eV": 2.37, "rms_fermi_velocity_1e5_m_per_s": 7.62, "resistivity_times_mean_free_path_1e-16_ohm_m2": 67.9}, "ground_state": {"method": "r²SCAN+rVV10", "program": "our DFT code", "energy_above_hull_meV_per_atom": 0, "magnetic_order_without_4f_moments": "none"}, "notes_on_the_results": {"notes": ["On their own k-mesh, these sums have 0.12 states per eV and atom at the Fermi level."]}, "run_times": {"this_property": ["Our DFT code, r²SCAN+rVV10 single point with band energies, 5 runs (2 atoms, 9×9×9 k-mesh): from 5 s (bands at 47 k-points) to 10 s (bands at 320 k-points) on 4 vCPUs (AMD EPYC), summing to 38 s.", "BoltzTraP2, band interpolation and Boltzmann transport, 3 runs (2 atoms, 4 bands): from 10 s (47 irreducible k-points) to 10 s (256 irreducible k-points) on 4 vCPUs (AMD EPYC), summing to 30 s.", "Together these used 4.5 vCPU-minutes."]}}